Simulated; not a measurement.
{"formula": "Tl2CrPu3O12", "space_group": "C2/m", "property": "relaxed structure and formation energy", "method": {"name": "r²SCAN", "program": "dft", "known_error": "On compounds of Pa to Cm in our tests, with or without rVV10, it missed over 50 measured formation enthalpies by 0.07 to 0.08 eV per atom and 147 volumes by 2.2% on average."}, "notes": ["A learned potential took the relaxation's first steps, and DFT finished it. No distortion of lower symmetry was looked for, except any that an order of spins or orbitals brings, so the crystal may be unstable against one.", "The values with spin–orbit coupling rest on a further run, with no atom moved and the spins started along c. All the others leave it out. With Pa to Cm we haven't tested the coupling's effect on the formation energy against measurement, and it can differ much between functionals and between programs.", "The hull is built from a list of measured and predicted phases of these elements, in the same method. Most of those were relaxed by a learned potential and then loosely by DFT, which in a few left the potential's cell as it was.", "In our tests the cohesive energies of 22 transition metals missed by 0.4 eV per atom on average, and a compound carries its elements' errors in proportion.", "In our tests the cohesive energies of Th to Cm missed by up to 1 eV per atom.", "Without spin–orbit coupling, which lowers free atoms of Tl, Pb, Bi and Po, the cohesive energy is too high.", "The density takes Pu's mass number as 244.", "A label such as Pu1 counts that element's sites, in the structure's order.", "Our list of phases has no other structure of this formula, so none was compared.", "A partly filled 5f shell has several states in r²SCAN, and a calculation can end in one that is up to 0.1 eV per atom above the lowest, with another gap and another ranking of the magnetic orders. An order of the 5f electrons can distort a crystal far more here than it really does: in our tests it strained a cubic one by 3.5%.", "The moments on plutonium are the spins alone, without the orbital moment, which opposes the spin and is usually as large or larger. The real moments on plutonium, and their order, may be quite different, or they may vanish.", "Plutonium has no stable isotope, so this crystal is radioactive.", "r²SCAN can choose the wrong magnetic order, or give one to a crystal that really has none."], "caution": "Some of these results are doubtful; see the notes after them.", "structure": {"cell": {"a": 12.272, "b": 7.77, "c": 7.415, "beta": 120.8}, "sites": [["Tl", "4i", 0.3219, 0, 0.5071], ["Cr", "2a", 0, 0, 0], ["Pu", "2c", 0, 0, 0.5], ["Pu", "4e", 0.25, 0.25, 0], ["O", "4i", 0.0574, 0, 0.2934], ["O", "4i", 0.3233, 0, 0.0769], ["O", "8j", 0.1247, 0.1788, 0.0614], ["O", "8j", 0.1307, 0.1823, 0.6634]], "relaxed_in": "r²SCAN", "before_relaxation": {"source": "a calculated one from the Alexandria database", "space_group": "R-3m", "cell": {"a": 7.87, "c": 17.587}, "sites": [["Tl", "6c", 0, 0, 0.3454], ["Cr", "3a", 0, 0, 0], ["Pu", "9d", 0.5, 0, 0.5], ["O", "18h", 0.1221, 0.8779, 0.9379], ["O", "18h", 0.1238, 0.8762, 0.197]]}}, "values": {"formation_energy_eV_per_atom": -2.216, "energy_above_hull_meV_per_atom": 188, "cohesive_energy_eV_per_atom": 5.07, "band_gap_eV": 0.57, "gap_is_direct": false, "least_direct_gap_eV": 0.61, "density_g_per_cm3": 7.57, "volume_Å3_per_atom": 16.87, "magnetic_order": "ferromagnetic", "kind_of_order_is_decided_in_this_method": true, "net_moment_μB_per_formula_unit": 8.0, "formation_energy_with_spin_orbit_eV_per_atom": -2.28, "band_gap_with_spin_orbit_eV": 0.52, "dimensions_of_bonding": 3, "is_polar": false, "nearest_neighbours_Å": {"Pu–O": 1.9, "Cr–O": 1.91, "Tl–O": 2.79}, "neighbours": {"Tl": "6 O at 2.79 to 3.24 Å [2 more O at 3.41 Å]", "Cr": "6 O (2 at 1.91 and 4 at 1.94 Å) [CrO₆ octahedron, angles 87 to 93°]", "Pu1": "6 O (2 at 1.99 and 4 at 2.01 Å) [PuO₆ octahedron]", "Pu2": "6 O (2 at 1.90, 2 at 2.09 and 2 at 2.22 Å) [PuO₆ octahedron, uneven bonds]", "O1": "1 Cr at 1.91 Å, 1 Pu at 1.99 Å and 1 Tl at 2.79 Å", "O2 and O4": "2 Pu at 2.01 to 2.22 Å (135 to 136° apart) and 1 Tl at 2.96 to 3.20 Å", "O3": "1 Pu at 1.90 Å, 1 Cr at 1.94 Å and 1 Tl at 3.24 Å"}, "shortest_distances_of_other_pairs_Å": {"Cr–Pu": 3.63, "Tl–Cr": 3.81, "Pu–Pu": 3.89, "Tl–Pu": 3.91}, "lowest_mixture_of_other_formulas": [{"formula": "PuO2", "space_group": "Fm-3m", "share_of_atoms": 0.5, "formation_energy_eV_per_atom": -3.581, "structure_is_from": "the Materials Project"}, {"formula": "TlCrO4", "space_group": "Pnma", "share_of_atoms": 0.333, "formation_energy_eV_per_atom": -1.513, "structure_is_from": "the Materials Project"}, {"formula": "Tl2O3", "space_group": "Ia-3", "share_of_atoms": 0.139, "formation_energy_eV_per_atom": -0.783, "structure_is_from": "the Materials Project"}, {"formula": "O2", "space_group": "C2/m", "share_of_atoms": 0.028, "formation_energy_eV_per_atom": -0.028, "structure_is_from": "the Materials Project"}], "energy_above_that_mixture_meV_per_atom": 188}, "notes_on_the_results": {"notes": ["The crystal's relaxation moved far from the starting structure.", "The crystal's relaxation began in space group R-3m with 18 atoms in the primitive cell, and didn't keep that symmetry.", "Through its 6 O, Tl shares faces with 1 Cr and 2 Pu, and corners with 3 Pu. Through its 6 O, Cr shares faces with 2 Tl, and corners with 6 Pu. Through its 6 O, Pu1 shares corners with 6 Tl, 2 Cr and 4 Pu (Pu–O–Pu 135°). Through its 6 O, Pu2 shares faces with 2 Tl, and corners with 2 Cr and 4 Pu (Pu–O–Pu 135 to 136°).", "The formation energy is relative to hcp Tl, antiferromagnetic bcc Cr, distorted δ-Pu (not its usual form, antiferromagnetic in r²SCAN, unlike the real metal) and O₂ molecules.", "The starting structure's symmetry leaves electrons in a partly filled degenerate level, so strains that split it were tried too, and led to this state.", "The band gap is indirect, from Γ to the zone-boundary point k = (1, 0, −0.5). Both edges of the gap belong to the majority spin. The least direct gap within one spin lies at Γ. r²SCAN puts the filled 5f levels of plutonium too high and the empty ones too low, so the real gap may be much wider than r²SCAN's, as it was by 1.5 to 2 eV in our tests of three dioxides. Here k is in the reciprocal axes of the conventional cell.", "Spin–orbit coupling changes the gap by at most a third, and on average narrows the direct gaps by under a third of the least one, so the bands are taken not to be inverted by it."]}, "run_times": {"relaxation_and_ground_state": ["The learned potential PET-OMat, first guess at the structure, which DFT may not use (18 atoms): 9 s on 4 vCPUs (Intel Xeon).", "r²SCAN single point, 5 runs (18 atoms): from 33 s (98 k-points, light settings) to 53 s (98 k-points, spin-polarised, light settings) on 4 vCPUs (Intel Xeon), summing to 3.6 min.", "r²SCAN single point, 35 runs (spin-polarised): from 10 s (18 atoms, 60 k-points, light settings) to 3.3 min (36 atoms, 75 k-points) on 16 vCPUs, summing to 28 min.", "r²SCAN relaxation, 7 runs (spin-polarised): from 38 s (18 atoms, 7×7×7 k-mesh, 2 steps) to 30 min (36 atoms, 32 k-points, 24 steps) on 16 vCPUs, summing to 85 min.", "r²SCAN single point with band energies, 3 runs (18 atoms, spin-polarised): from 17 s (48 k-points, bands at 14 k-points) to 2.8 min (5×5×5 k-mesh, bands at 145 k-points) on 16 vCPUs, summing to 4.5 min.", "r²SCAN+SOC single point with band energies, 2 runs (18 atoms, 48 k-points): 5.9 min (with a search for the band edges over many further k-points) and 6.8 min (bands at 14 k-points) on 16 vCPUs.", "Together these used 35 vCPU-hours."]}}